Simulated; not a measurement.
{"formula": "HoRh2", "space_group": "Fd-3m", "property": "relaxed structure and ground state", "method": {"name": "HSEsol", "program": "our DFT code", "in_general": "The crystal is relaxed with density functional theory in our DFT code, a plane-wave PAW code, using HSEsol, a hybrid of PBEsol with a quarter of exact exchange at short range, with spin. DFT starts from a learned potential's guess (PET-MAD or PET-OMat) where that lies near the starting structure, and from the starting structure too where the guess goes far. A few collinear magnetic orders are tried wherever a moment survives, and the relaxation keeps the starting symmetry unless such an order lowers it. All this is at 0 K, for perfectly ordered crystals, without zero-point energy, spin–orbit coupling, a Hubbard U or long-range dispersion forces. Here r²SCAN relaxes each crystal first and searches its magnetic orders. HSEsol then relaxes it again on a coarser k-mesh, and its energy is corrected to the usual mesh by the change that r²SCAN shows between the two. In HSE06, where we tested it, that leaves an error of about 2 meV per atom in an insulator, and up to 20 in a metal. Where both functionals give a crystal no moments and a gap of over 0.15 eV, and r²SCAN shows that the coarser mesh displaces its structure, that is corrected in the same way.", "caveats": ["Holding 4f in the core can leave false steps in formation energy against La and Lu, which keep it in the valence. We haven't measured them in HSEsol. A frozen 4f shell overstates the lanthanides' contraction. In our r²SCAN tests against measured cells, insulators' volumes were typically 2% too large with Pr or Nd and 1 to 2% too small with Dy to Tm, against 0.5% too large with Y, La or Lu.", "HSEsol keeps HSE06's screening length, which HSE06's authors chose partly by its agreement with 13 solids' measured band gaps.", "Our PAW files hold the 4f electrons of Ho in the core, as those of a trivalent ion, so its 4f moments and levels are left out unless a method treats that shell by name."]}, "notes": ["Ho is calculated as trivalent, with its 4f electrons held in the core, so their moment and levels are left out. Its PAW file is pslibrary's, regenerated by Quantum ESPRESSO 7.5's atomic code with an added f projector that was set by agreement with VASP.", "Holding 4f in the core can leave false steps in formation energy against La and Lu, which keep it in the valence. We haven't measured them in HSEsol. A frozen 4f shell overstates the lanthanides' contraction. In our r²SCAN tests against measured cells, insulators' volumes were typically 2% too large with Pr or Nd and 1 to 2% too small with Dy to Tm, against 0.5% too large with Y, La or Lu.", "HSEsol began from r²SCAN's result, and ran on a coarser k-mesh. Its energy is corrected to the usual mesh by the change that r²SCAN shows between the two, which in a metal leaves it uncertain by 5 to 20 meV per atom."], "values": {"volume_Å3_per_atom": 16.69, "density_g_per_cm3": 12.29, "formation_energy_eV_per_atom": -0.89, "band_gap_eV": 0.0, "magnetic_order_without_4f_moments": "none"}, "structure": {"origin_choice": 2, "cell": {"a": 7.372}, "sites": [["Ho", "8a", 0.125, 0.125, 0.125], ["Rh", "16d", 0.5, 0.5, 0.5]], "relaxed_in": "HSEsol", "starting_structure": "a measured one from the Crystallography Open Database", "before_relaxation": {"space_group": "Fd-3m", "origin_choice": 2, "cell": {"a": 7.425}, "sites": [["Ho", "8a", 0.125, 0.125, 0.125], ["Rh", "16d", 0.5, 0.5, 0.5]]}}, "measured": ["Measured at an unlisted temperature: a = 7.425 Å (Loebich and Raub, Journal of the Less-Common Metals 46, 1, 1976; COD 1522391). The relaxed volume is 2.1% smaller."], "notes_on_the_results": {"notes": ["Relaxed HoRh₂: space group Fd-3m, 6 atoms in the primitive cell, 16.69 Å³ per atom, 12.29 g/cm³", "Neighbours: Ho has 12 Rh at 3.06 Å and 4 Ho at 3.19 Å. Rh has 6 Rh at 2.61 Å and 6 Ho at 3.06 Å [icosahedron].", "Formation energy: −0.890 eV per atom, from hcp Ho (space group P6_3/mmc, with weak ferromagnetic 5d moments in HSEsol) and fcc Rh (space group Fm-3m).", "Magnetism: no moments. Ho's 4f moment is left out, since its 4f electrons are held in the core. No lower state with moments came from a search in r²SCAN, or from a start with high spins in HSEsol.", "r²SCAN had relaxed the crystal to 17.30 Å³ per atom.", "Band gap (HSEsol): none, so it is a metal."]}, "run_times": {"this_calculation": ["Our DFT code, r²SCAN single point, 7 runs (6 atoms): from 3 s (7×7×7 k-mesh, light settings) to 10 s (1,024 k-points) on 4 vCPUs, summing to 39 s.", "Our DFT code, r²SCAN relaxation (6 atoms, 7×7×7 k-mesh, 4 steps): 8 s on 4 vCPUs (AMD EPYC).", "Our DFT code, HSEsol single point, 3 runs (6 atoms, 5×5×5 k-mesh): from 22 s to 38 s (spin-polarised) on 16 vCPUs, summing to 85 s.", "Our DFT code, HSEsol relaxation (6 atoms, 5×5×5 k-mesh, 5 steps): 91 s on 16 vCPUs (Intel Xeon).", "Together these used 50 vCPU-minutes."]}}